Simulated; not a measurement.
{"formula": "Na5PuO6", "space_group": "C2/m", "property": "electronic permittivity and Born charges", "method": {"name": "HSE06 perturbation theory, with the ions held, on the structure from r²SCAN, in its magnetic order", "program": "dft", "known_error": "In our tests of HSE06 on 15 magnetic insulators, beside four in which it gave no value or didn't finish, the electronic permittivity was typically 6% from the measured one, and no crystal's mean error was much over 10%, except in two compounds of Eu, whose values were 20 and 51% too high."}, "notes": ["The indices and the reflectance, at normal incidence, hold well below the gap and above the vibrations, and the polarisability is by Clausius and Mossotti's relation. A single permittivity is a mean over directions, and the single index and the reflectance follow from the mean electronic permittivity. The principal indices are listed lowest first, and the birefringence is their spread.", "Tensors have x along a and y in the plane of a and b, and a Born tensor is that of the atom at its site's listed position, with a row for each direction of the field. An element's sites are numbered in the structure's order.", "The structure's stability wasn't tested in HSE06.", "The values leave out spin–orbit coupling.", "The remaining notes are on the crystal's structure and ground state.", "A partly filled 5f shell has several states in r²SCAN, and a calculation can end in one that is up to 0.1 eV per atom above the lowest, with another gap and another ranking of the magnetic orders.", "r²SCAN puts the filled 5f levels of plutonium too high and the empty ones too low, so the real gap may be much wider than r²SCAN's, as it was by 1.5 to 2 eV in our tests of three dioxides.", "With spin–orbit coupling a gap in r²SCAN is usually too narrow, so it needn't be nearer the real one than the gap without.", "r²SCAN can choose the wrong magnetic order, or give one to a crystal that really has none."], "caution": "The crystal's structure or ground state is in some doubt; see the notes after the results.", "values": {"electronic_permittivity": 3.1, "refractive_index": 1.76, "principal_refractive_indices": [1.745, 1.765, 1.771], "birefringence": 0.027, "reflectance_below_the_gap": 0.076, "electronic_polarisability_Å3_per_formula_unit": 15.0, "electronic_permittivity_tensor": [[3.1, 0, 0.03], [0, 3.14, 0], [0.03, 0, 3.06]], "born_charges_e": [{"site": "Na1", "mean": 1.15, "tensor": [[1.38, 0, 0.09], [0, 0.59, 0], [0.07, 0, 1.47]]}, {"site": "Na2", "mean": 1.18, "tensor": [[0.83, 0, -0.04], [0, 1.24, 0], [-0.02, 0, 1.49]]}, {"site": "Na3", "mean": 1.0, "tensor": [[1.25, 0, 0.01], [0, 1.23, 0], [-0.01, 0, 0.53]]}, {"site": "Pu", "mean": 4.24, "tensor": [[4.4, 0, -0.11], [0, 4.31, 0], [-0.02, 0, 4.02]]}, {"site": "O1", "mean": -1.56, "tensor": [[-2.35, 0, 1.02], [0, -0.83, 0], [0.95, 0, -1.49]]}, {"site": "O2", "mean": -1.66, "tensor": [[-1.3, 0.65, -0.49], [0.6, -2.04, 0.89], [-0.47, 0.82, -1.64]]}]}, "structure": {"cell": {"a": 5.769, "b": 9.918, "c": 5.698, "beta": 110.42}, "sites": [["Na", "2a", 0, 0, 0], ["Na", "4g", 0, 0.3249, 0], ["Na", "4h", 0, 0.1669, 0.5], ["Pu", "2d", 0, 0.5, 0.5], ["O", "4i", 0.2898, 0, 0.7108], ["O", "8j", 0.218, 0.3556, 0.7234]], "relaxed_in": "r²SCAN", "starting_structure": "a calculated one from the Open Quantum Materials Database"}, "ground_state": {"method": "r²SCAN", "program": "dft", "energy_above_hull_meV_per_atom": 0, "magnetic_order": "ferromagnetic", "kind_of_order_is_decided_in_this_method": false}, "notes_on_the_results": {"notes": ["The remaining notes are on the crystal's structure and ground state.", "The ground state's moments on plutonium are the spins alone, without the orbital moments that spin–orbit coupling brings. The real moments on plutonium, and their order, may be quite different, or they may vanish.", "The magnetic order is undecided, since the lowest states are too close to rank with confidence.", "The gap depends on the order: in r²SCAN and on the same k-points, another state, with opposed spins and no net moment, has a gap that is 0.07 eV wider."]}, "run_times": {"this_property": ["HSE06 single point (12 atoms, 3×3×3 k-mesh, spin-polarised): 51 s on 16 vCPUs (AMD EPYC).", "HSE06 DFPT permittivity and Born charges with their ground state (12 atoms, 3×3×3 k-mesh, spin-polarised): 7.3 min on 16 vCPUs (AMD EPYC).", "Together these used 2.2 vCPU-hours."]}}